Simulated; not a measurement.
{"formula": "BaO2", "space_group": "C2/c", "property": "Seebeck coefficient against doping and temperature", "of": {"carriers": "holes"}, "method": {"name": "Boltzmann equation at a constant relaxation time, on HSE06's bands with spin–orbit coupling, as our own script fitted them to its levels and r²SCAN's", "program": "The DFT code and BoltzTraP2 26.3.1", "known_error": "In our only tests with gaps over 1 eV in r²SCAN, on three oxides and TiCoSb, whose gaps reach 2.2 eV, it fell short of all 14 measured coefficients, typically by a third."}, "notes": ["BoltzTraP2 interpolated the bands from 502 k-points that symmetry leaves distinct, and misses further points near the edges by about 2 meV.", "Each mass is that of one parabolic band with as many holes and the same conductivity or Seebeck coefficient.", "The values without an axis are for grains of all orientations side by side. In so low a symmetry the axes are the conductivity's principal ones, which are found anew at each doping and temperature.", "While one sign of carrier conducts, the coefficient depends on how the relaxation time changes with energy, and not on its length. The second set of values has scattering in proportion to the density of states, which in doped crystals missed measurements by more, nearly always falling short, and sometimes had the wrong sign.", "Doping only moves the Fermi level in the static crystal's bands, which is crude at 10²¹ per cm³. Phonon drag and polarons are left out, and whether the crystal can be so doped or so heated isn't calculated.", "The remaining notes are on the crystal's structure and ground state.", "The gap in r²SCAN is typically 20 to 30% too narrow, by our tests."], "caution": "Some of these results are doubtful; see the notes after them.", "structure": {"cell": {"a": 6.978, "b": 4.308, "c": 6.764, "beta": 101.95}, "sites": [["Ba", "4e", 0, 0.1712, 0.25], ["O", "8f", 0.1882, 0.371, 0.9433]], "relaxed_in": "r²SCAN", "starting_structure": "a calculated one from the Alexandria database"}, "values": {"net_doping_per_cm3": [1e+18, 1e+19, 1e+20, 1e+21], "seebeck_coefficient_microvolt_per_K": {"300 K": [752, 554, 357, 171], "600 K": [846, 648, 450, 257], "900 K": [890, 692, 494, 297]}, "seebeck_coefficient_with_scattering_by_density_of_states_microvolt_per_K": {"300 K": [713, 514, 316, 120], "600 K": [801, 603, 405, 215], "900 K": [862, 664, 466, 273]}, "seebeck_coefficient_by_axis_microvolt_per_K": {"best conducting": {"300 K": [742, 544, 346, 157], "600 K": [833, 634, 437, 244], "900 K": [883, 685, 487, 291]}, "second": {"300 K": [748, 550, 352, 166], "600 K": [848, 650, 453, 262], "900 K": [898, 700, 502, 306]}, "third": {"300 K": [966, 768, 566, 333], "600 K": [900, 701, 501, 288], "900 K": [889, 690, 492, 288]}}, "conductivity_over_relaxation_time_1e18_per_ohm_m_s": {"300 K": [0.011, 0.11, 1.1, 10], "600 K": [0.0094, 0.094, 0.94, 9.1], "900 K": [0.0085, 0.085, 0.85, 8.4]}, "conductivity_over_relaxation_time_by_axis_1e18_per_ohm_m_s": {"best conducting": {"300 K": [0.018, 0.18, 1.8, 16], "600 K": [0.014, 0.14, 1.4, 13], "900 K": [0.012, 0.12, 1.2, 11]}, "second": {"300 K": [0.014, 0.14, 1.4, 13], "600 K": [0.012, 0.12, 1.2, 12], "900 K": [0.011, 0.11, 1.1, 11]}, "third": {"300 K": [0.0011, 0.011, 0.12, 1.8], "600 K": [0.0028, 0.028, 0.28, 2.9], "900 K": [0.0028, 0.028, 0.28, 2.8]}}, "fermi_level_below_the_valence_band_top_eV": {"300 K": [-0.17, -0.11, -0.05, 0.02], "600 K": [-0.39, -0.27, -0.15, -0.03], "900 K": [-0.63, -0.46, -0.28, -0.09]}, "conductivity_mass_in_electron_masses": {"300 K": [2.5, 2.5, 2.6, 2.7], "600 K": [3.0, 3.0, 3.0, 3.1], "900 K": [3.3, 3.3, 3.3, 3.4]}, "seebeck_mass_in_electron_masses": {"300 K": [7.4, 7.4, 7.4, 7.4], "600 K": [7.7, 7.7, 7.7, 7.7], "900 K": [7.2, 7.2, 7.2, 7.2]}, "highest_power_factor_over_relaxation_time_1e10_W_per_m_K2_s": {"300 K": 30, "600 K": 60, "900 K": 74}, "doping_at_that_power_factor_per_cm3": {"300 K": 1e+21, "600 K": 1e+21, "900 K": 1e+21}, "seebeck_coefficient_at_that_power_factor_microvolt_per_K": {"300 K": 171, "600 K": 257, "900 K": 297}, "gap_of_these_bands_eV": 4.99}, "ground_state": {"method": "r²SCAN", "program": "dft", "energy_above_hull_meV_per_atom": 32, "magnetic_order": "none"}, "notes_on_the_results": {"notes": ["The bands are r²SCAN's, corrected by a fit to HSE06's own levels at 68 k-points. Near the edges the fit misses a point that is left out of it by about 4 meV, on average.", "The bands have a gap of 4.99 eV, against a gap of 3.89 eV in r²SCAN with spin–orbit coupling.", "Within 0.3 eV of their top, the valence bands have maxima at the zone-boundary point k = (0.5, 0.5, −0.5) (one valley), at the zone-boundary point k = (1, 0, 0) (one valley, 0.06 eV lower), at the zone-boundary point k = (0.5, 0.5, −0.5) (2 valleys, 0.12 eV lower), at the zone-boundary point k = (1, 0, 0) (one valley, 0.14 eV lower) and further off at other points. Here k is in the reciprocal axes of the conventional cell. Valleys with a barrier of under 15 meV between them count as one.", "The highest power factor is sought among the dopings of 10¹⁷ to 10²¹ per cm³ that give the coefficient the carriers' own sign, and leave the Fermi level within 0.5 eV of the gap. At 300, 600 and 900 K it is still rising at one of those limits.", "The remaining notes are on the crystal's structure and ground state.", "The crystal lies 32 meV per atom above another structure of this formula, a measured one (COD 9013413) in space group I4/mmm."]}, "run_times": {"this_property": ["r²SCAN+SOC single point with band energies, 4 runs (6 atoms, 96 k-points): from 10 s (bands at 99 k-points) to 13 s (bands at 151 k-points) on 16 vCPUs (AMD EPYC), summing to 46 s.", "r²SCAN+SOC single point with band energies, 3 runs (6 atoms, 96 k-points): from 9 s (bands at 5 k-points) to 15 s (bands at 20 k-points) on 4 vCPUs (AMD EPYC), summing to 38 s.", "Gaussian-process model of a hybrid's correction to the bands, 3 runs: 2 to 3 s each on 4 vCPUs (AMD EPYC), summing to 7 s.", "HSE06+SOC single point with band energies, 2 runs (6 atoms, 63 k-points, light settings): 27 s (bands at 28 k-points) and 29 s (bands at 20 k-points) on 16 vCPUs (AMD EPYC).", "BoltzTraP2, band interpolation and Boltzmann transport (6 atoms, 8 bands, 502 irreducible k-points): 12 s on 4 vCPUs (AMD EPYC).", "BoltzTraP2, band interpolation and search for valleys (6 atoms, 8 bands, 502 irreducible k-points): 8 s on 4 vCPUs (AMD EPYC).", "Together these used 32 vCPU-minutes."]}}